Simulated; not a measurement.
{"formula": "Zr6VGa2", "space_group": "P-62m", "property": "plasma frequency and Fermi velocity", "method": {"name": "r²SCAN", "program": "The DFT code and BoltzTraP2 26.3.1", "known_error": "In our tests on 28 metals, its plasma frequencies missed the measured ones by 13% in the median and were mostly too high, most of all in the magnets Fe and FeSn, at 1.7 and 2.6 times the measured."}, "notes": ["BoltzTraP2 interpolated the bands from 629 irreducible k-points. The sums over the Fermi surface are at 300 K, without spin–orbit coupling. The plasma frequency is Drude's, unscreened. All electrons are taken to have one mean free path λ, which isn't calculated. Correlations that make electrons heavier are left out.", "These are the figures of the magnetic order that is given, and can change much with that order.", "The remaining notes are on the crystal's structure and ground state.", "r²SCAN can give a metal moments that are too large, or that the real one lacks, and can choose the wrong order."], "caution": "The crystal's structure or ground state is in some doubt; see the notes after the results.", "values": {"plasma_frequency_eV": 2.65, "rms_fermi_velocity_1e5_m_per_s": 2.51, "resistivity_times_mean_free_path_1e-16_ohm_m2": 19.6, "lowest_plasma_frequency_eV": 2.49, "highest_plasma_frequency_eV": 2.93, "resistivity_times_mean_free_path_along_best_axis_1e-16_ohm_m2": 15.0, "resistivity_times_mean_free_path_along_worst_axis_1e-16_ohm_m2": 23.2, "spin_polarisation_of_current_percent": -6}, "structure": {"cell": {"a": 7.346, "c": 3.998}, "sites": [["Zr", "3f", 0.4147, 0, 0], ["Zr", "3g", 0.7534, 0, 0.5], ["V", "1a", 0, 0, 0], ["Ga", "2d", "1/3", "2/3", 0.5]], "relaxed_in": "r²SCAN", "starting_structure": "a calculated one from the Alexandria database"}, "ground_state": {"method": "r²SCAN", "program": "dft", "energy_above_hull_meV_per_atom": 63, "magnetic_order": "ferrimagnetic", "kind_of_order_is_decided_in_this_method": false}, "notes_on_the_results": {"notes": ["The plasma frequency is 2.49 eV in the ab plane and 2.93 along c, with a root mean square of 2.65.", "The resistivity times λ is 23.2 × 10⁻¹⁶ Ω m² in the ab plane and 15.0 along c, with a harmonic mean of 19.6.", "The mean plasma frequency is 1.82 eV for the majority spin and 1.92 eV for the minority spin, which add in squares. In these sums the two spins have 0.42 and 0.46 states per eV and atom, with root-mean-square velocities of 2.49 and 2.54 × 10⁵ m/s. With one relaxation time, the current's spin polarisation is 6%, in favour of the minority spin.", "The remaining notes are on the crystal's structure and ground state.", "The magnetic order is undecided, since the lowest states are too close to rank with confidence."]}, "run_times": {"this_property": ["r²SCAN single point with band energies, 7 runs (9 atoms, 672 k-points, spin-polarised): from 27 s (bands at 56 k-points) to 64 s (bands at 629 k-points) on 16 vCPUs, summing to 5.8 min.", "BoltzTraP2, band interpolation and Boltzmann transport, 4 runs (9 atoms): from 6 s (13 bands, 56 irreducible k-points) to 11 s (14 bands, 629 irreducible k-points) on 4 vCPUs (AMD EPYC), summing to 30 s.", "Together these used 94 vCPU-minutes."]}}